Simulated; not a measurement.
{"series": "On fluorinated wurtzite ZnO(10-10), with 11.9 F per nm², one Zn atom takes one acac after another", "what_changes": "their number", "about": "These values are gathered from the members' own records, and the series may have further members that aren't given here. A pair of members is compared in the methods that have both. The methods disagree on it if two put it in opposite orders, each by more than any stated margin, and it's otherwise too close to tell if one is within that margin. Signs are counted likewise. A percentage is null where the mean size is within the margin. Agreement between methods doesn't show that they're right.", "quantities": [{"quantity": "the energy to take up the last ligand from its acid, in eV", "methods_and_checks": ["A model of a step in thermal atomic layer etching. Materials and reagents are varied systematically, so this pair needn't be a known or workable etch. Each value is the energy of its equation's right side less the left, so a large positive one is a very unfavourable step. What isn't in square brackets is a gas. Each gas is the one written molecule, though some would condense or form dimers, as those of Al and Ga do strongly. Plane-wave PAW DFT, with no zero-point terms. Learned potentials proposed the structures, r²SCAN+rVV10 converged them, and any other method is a single point on those. RPBE has no dispersion term, so can put a state that dispersion binds, as it does a large adsorbed molecule, far too high. This sort missed our check against the temperatures at which chlorosilanes and TiCl₄ begin to etch fluoride powders, which tests only an order. Over 17 cases, the energy of an atom's whole removal from one flat face in r²SCAN+rVV10 put 28 of 38 like pairs (74%) in the measured order, where the mark was 75% and chance gives 50%. Those cases rest on seven slabs, and no other ligand or sort of surface was tested. With two or more ligands on the atom, one search alone can miss a far lower form. "], "members": [{"member": "1", "note": "[surface] + Hacac → [Zn with 1 acac] + HF. With 1 acac, 1 of the surface's own O has changed site. That state's energy includes this, on which the methods can differ much. acac is acetylacetonate. The whole face can rebuild to a lower form.", "r²SCAN+rVV10": -1.22, "HSE06-D3(BJ)": -1.05, "rev-vdW-DF2": -0.88, "RPBE": 0.4, "ωB97M-V": -1.32}, {"member": "2", "note": "[Zn with 1 acac] + Hacac → [Zn with 2 acac] + HF. With 1 acac, 1 of the surface's own O has changed site. That state's energy includes this, on which the methods can differ much. With 2 acac, 1 of the surface's own F has gone to a new site, and that state's energy includes this, on which the methods can differ much. acac is acetylacetonate. The whole face can rebuild to a lower form. Its own record lists a doubt.", "r²SCAN+rVV10": -0.19, "HSE06-D3(BJ)": -0.1, "rev-vdW-DF2": 0.15, "RPBE": 1.6, "ωB97M-V": -0.21}], "agreement": {"margin": 0.03, "all methods but RPBE": {"on_each_member's_sign": {"agree": 1, "disagree": 1}, "on_each_pair's_order": {"agree": 1, "disagree": 0}}, "all methods": {"on_each_member's_sign": {"agree": 0, "disagree": 2}, "on_each_pair's_order": {"agree": 1, "disagree": 0}}, "HSE06-D3(BJ) against r²SCAN+rVV10": {"on_each_member's_sign": {"agree": 2, "disagree": 0}, "on_each_pair's_order": {"agree": 1, "disagree": 0}, "mean_difference": 0.13, "mean_absolute_difference_as_percent_of_the_mean_size": 18.4, "mean_absolute_difference_in_changes_between_members_as_percent_of_their_mean_size": 7.8}, "rev-vdW-DF2 against r²SCAN+rVV10": {"on_each_member's_sign": {"agree": 1, "disagree": 1}, "on_each_pair's_order": {"agree": 1, "disagree": 0}, "mean_difference": 0.34, "mean_absolute_difference_as_percent_of_the_mean_size": 48.2, "mean_absolute_difference_in_changes_between_members_as_percent_of_their_mean_size": 0.0}, "ωB97M-V against r²SCAN+rVV10": {"on_each_member's_sign": {"agree": 2, "disagree": 0}, "on_each_pair's_order": {"agree": 1, "disagree": 0}, "mean_difference": -0.06, "mean_absolute_difference_as_percent_of_the_mean_size": 8.5, "mean_absolute_difference_in_changes_between_members_as_percent_of_their_mean_size": 7.8}, "RPBE against r²SCAN+rVV10": {"on_each_member's_sign": {"agree": 0, "disagree": 2}, "on_each_pair's_order": {"agree": 1, "disagree": 0}, "mean_difference": 1.71, "mean_absolute_difference_as_percent_of_the_mean_size": 241.8, "mean_absolute_difference_in_changes_between_members_as_percent_of_their_mean_size": 16.5}}}, {"quantity": "the energy for the atom to leave with its ligands, in eV", "methods_and_checks": ["A model of a step in thermal atomic layer etching. Materials and reagents are varied systematically, so this pair needn't be a known or workable etch. Each value is the energy of its equation's right side less the left, so a large positive one is a very unfavourable step. What isn't in square brackets is a gas. Each gas is the one written molecule, though some would condense or form dimers, as those of Al and Ga do strongly. Plane-wave PAW DFT, with no zero-point terms. Learned potentials proposed the structures, r²SCAN+rVV10 converged them, and any other method is a single point on those. RPBE has no dispersion term, so can put a state that dispersion binds, as it does a large adsorbed molecule, far too high. This sort missed our check against the temperatures at which chlorosilanes and TiCl₄ begin to etch fluoride powders, which tests only an order. Over 17 cases, the energy of an atom's whole removal from one flat face in r²SCAN+rVV10 put 28 of 38 like pairs (74%) in the measured order, where the mark was 75% and chance gives 50%. Those cases rest on seven slabs, and no other ligand or sort of surface was tested. With two or more ligands on the atom, one search alone can miss a far lower form. "], "members": [{"member": "1", "note": "[Zn with 1 acac] → [vacancy] + ZnF(acac). With 1 acac, 1 of the surface's own O has changed site. That state's energy includes this, on which the methods can differ much. Around the vacancy, 1 of the surface's own O has changed site. That state's energy includes this, on which the methods can differ much. The whole face can rebuild to a lower form.", "r²SCAN+rVV10": 3.44, "HSE06-D3(BJ)": 3.08, "rev-vdW-DF2": 2.71, "RPBE": 0.74, "ωB97M-V": 3.41}, {"member": "2", "note": "[Zn with 2 acac] → [vacancy] + Zn(acac)₂. With 2 acac, 1 of the surface's own F has gone to a new site, and that state's energy includes this, on which the methods can differ much. Around the vacancy, 1 of the surface's own O has changed site. That state's energy includes this, on which the methods can differ much. The whole face can rebuild to a lower form. Its own record lists a doubt.", "r²SCAN+rVV10": 3.07, "HSE06-D3(BJ)": 2.64, "rev-vdW-DF2": 2.15, "RPBE": -1.11, "ωB97M-V": 3.05}], "agreement": {"margin": 0.03, "all methods but RPBE": {"on_each_member's_sign": {"agree": 2, "disagree": 0}, "on_each_pair's_order": {"agree": 1, "disagree": 0}}, "all methods": {"on_each_member's_sign": {"agree": 1, "disagree": 1}, "on_each_pair's_order": {"agree": 1, "disagree": 0}}, "HSE06-D3(BJ) against r²SCAN+rVV10": {"on_each_member's_sign": {"agree": 2, "disagree": 0}, "on_each_pair's_order": {"agree": 1, "disagree": 0}, "mean_difference": -0.395, "mean_absolute_difference_as_percent_of_the_mean_size": 12.1, "mean_absolute_difference_in_changes_between_members_as_percent_of_their_mean_size": 18.9}, "rev-vdW-DF2 against r²SCAN+rVV10": {"on_each_member's_sign": {"agree": 2, "disagree": 0}, "on_each_pair's_order": {"agree": 1, "disagree": 0}, "mean_difference": -0.825, "mean_absolute_difference_as_percent_of_the_mean_size": 25.3, "mean_absolute_difference_in_changes_between_members_as_percent_of_their_mean_size": 51.4}, "ωB97M-V against r²SCAN+rVV10": {"on_each_member's_sign": {"agree": 2, "disagree": 0}, "on_each_pair's_order": {"agree": 1, "disagree": 0}, "mean_difference": -0.025, "mean_absolute_difference_as_percent_of_the_mean_size": 0.8, "mean_absolute_difference_in_changes_between_members_as_percent_of_their_mean_size": 2.7}, "RPBE against r²SCAN+rVV10": {"on_each_member's_sign": {"agree": 1, "disagree": 1}, "on_each_pair's_order": {"agree": 1, "disagree": 0}, "mean_difference": -3.44, "mean_absolute_difference_as_percent_of_the_mean_size": 105.7, "mean_absolute_difference_in_changes_between_members_as_percent_of_their_mean_size": 400.0}}}, {"quantity": "the energy of the whole removal from this site, in eV", "methods_and_checks": ["A model of a step in thermal atomic layer etching. Materials and reagents are varied systematically, so this pair needn't be a known or workable etch. Each value is the energy of its equation's right side less the left, so a large positive one is a very unfavourable step. What isn't in square brackets is a gas. Each gas is the one written molecule, though some would condense or form dimers, as those of Al and Ga do strongly. Plane-wave PAW DFT, with no zero-point terms. Learned potentials proposed the structures, r²SCAN+rVV10 converged them, and any other method is a single point on those. RPBE has no dispersion term, so can put a state that dispersion binds, as it does a large adsorbed molecule, far too high. This sort missed our check against the temperatures at which chlorosilanes and TiCl₄ begin to etch fluoride powders, which tests only an order. Over 17 cases, the energy of an atom's whole removal from one flat face in r²SCAN+rVV10 put 28 of 38 like pairs (74%) in the measured order, where the mark was 75% and chance gives 50%. Those cases rest on seven slabs, and no other ligand or sort of surface was tested. With two or more ligands on the atom, one search alone can miss a far lower form. "], "members": [{"member": "1", "note": "[surface] + Hacac → [vacancy] + ZnF(acac) + HF. Around the vacancy, 1 of the surface's own O has changed site. That state's energy includes this, on which the methods can differ much. The whole face can rebuild to a lower form.", "r²SCAN+rVV10": 2.22, "HSE06-D3(BJ)": 2.04, "rev-vdW-DF2": 1.83, "RPBE": 1.14, "ωB97M-V": 2.09}, {"member": "2", "note": "[surface] + 2 Hacac → [vacancy] + Zn(acac)₂ + 2 HF. Around the vacancy, 1 of the surface's own O has changed site. That state's energy includes this, on which the methods can differ much. The whole face can rebuild to a lower form. Its own record lists a doubt.", "r²SCAN+rVV10": 1.66, "HSE06-D3(BJ)": 1.49, "rev-vdW-DF2": 1.42, "RPBE": 0.88, "ωB97M-V": 1.51}], "agreement": {"margin": 0.03, "all methods but RPBE": {"on_each_member's_sign": {"agree": 2, "disagree": 0}, "on_each_pair's_order": {"agree": 1, "disagree": 0}}, "all methods": {"on_each_member's_sign": {"agree": 2, "disagree": 0}, "on_each_pair's_order": {"agree": 1, "disagree": 0}}, "HSE06-D3(BJ) against r²SCAN+rVV10": {"on_each_member's_sign": {"agree": 2, "disagree": 0}, "on_each_pair's_order": {"agree": 1, "disagree": 0}, "mean_difference": -0.175, "mean_absolute_difference_as_percent_of_the_mean_size": 9.0, "mean_absolute_difference_in_changes_between_members_as_percent_of_their_mean_size": 1.8}, "rev-vdW-DF2 against r²SCAN+rVV10": {"on_each_member's_sign": {"agree": 2, "disagree": 0}, "on_each_pair's_order": {"agree": 1, "disagree": 0}, "mean_difference": -0.315, "mean_absolute_difference_as_percent_of_the_mean_size": 16.2, "mean_absolute_difference_in_changes_between_members_as_percent_of_their_mean_size": 26.8}, "ωB97M-V against r²SCAN+rVV10": {"on_each_member's_sign": {"agree": 2, "disagree": 0}, "on_each_pair's_order": {"agree": 1, "disagree": 0}, "mean_difference": -0.14, "mean_absolute_difference_as_percent_of_the_mean_size": 7.2, "mean_absolute_difference_in_changes_between_members_as_percent_of_their_mean_size": 3.6}, "RPBE against r²SCAN+rVV10": {"on_each_member's_sign": {"agree": 2, "disagree": 0}, "on_each_pair's_order": {"agree": 1, "disagree": 0}, "mean_difference": -0.93, "mean_absolute_difference_as_percent_of_the_mean_size": 47.9, "mean_absolute_difference_in_changes_between_members_as_percent_of_their_mean_size": 53.6}}}, {"quantity": "the energy to take up the last ligand from another reagent, in eV", "methods_and_checks": ["A model of a step in thermal atomic layer etching. Materials and reagents are varied systematically, so this pair needn't be a known or workable etch. Each value is the energy of its equation's right side less the left, so a large positive one is a very unfavourable step. What isn't in square brackets is a gas. Each gas is the one written molecule, though some would condense or form dimers, as those of Al and Ga do strongly. Plane-wave PAW DFT, with no zero-point terms. Learned potentials proposed the structures, r²SCAN+rVV10 converged them, and any other method is a single point on those. RPBE has no dispersion term, so can put a state that dispersion binds, as it does a large adsorbed molecule, far too high. This sort missed our check against the temperatures at which chlorosilanes and TiCl₄ begin to etch fluoride powders, which tests only an order. Over 17 cases, the energy of an atom's whole removal from one flat face in r²SCAN+rVV10 put 28 of 38 like pairs (74%) in the measured order, where the mark was 75% and chance gives 50%. Those cases rest on seven slabs, and no other ligand or sort of surface was tested. With two or more ligands on the atom, one search alone can miss a far lower form. "], "members": [{"member": "1", "note": "[surface] + Sn(acac)₂ → [Zn with 1 acac] + SnF(acac). With 1 acac, 1 of the surface's own O has changed site. That state's energy includes this, on which the methods can differ much. The whole face can rebuild to a lower form.", "r²SCAN+rVV10": -1.45, "HSE06-D3(BJ)": -1.28, "rev-vdW-DF2": -1.14, "RPBE": -0.17, "ωB97M-V": -1.47}, {"member": "2", "note": "[Zn with 1 acac] + Sn(acac)₂ → [Zn with 2 acac] + SnF(acac). With 1 acac, 1 of the surface's own O has changed site. That state's energy includes this, on which the methods can differ much. With 2 acac, 1 of the surface's own F has gone to a new site, and that state's energy includes this, on which the methods can differ much. The whole face can rebuild to a lower form. Its own record lists a doubt.", "r²SCAN+rVV10": -0.42, "HSE06-D3(BJ)": -0.33, "rev-vdW-DF2": -0.11, "RPBE": 1.03, "ωB97M-V": -0.36}], "agreement": {"margin": 0.03, "all methods but RPBE": {"on_each_member's_sign": {"agree": 2, "disagree": 0}, "on_each_pair's_order": {"agree": 1, "disagree": 0}}, "all methods": {"on_each_member's_sign": {"agree": 1, "disagree": 1}, "on_each_pair's_order": {"agree": 1, "disagree": 0}}, "HSE06-D3(BJ) against r²SCAN+rVV10": {"on_each_member's_sign": {"agree": 2, "disagree": 0}, "on_each_pair's_order": {"agree": 1, "disagree": 0}, "mean_difference": 0.13, "mean_absolute_difference_as_percent_of_the_mean_size": 13.9, "mean_absolute_difference_in_changes_between_members_as_percent_of_their_mean_size": 7.8}, "rev-vdW-DF2 against r²SCAN+rVV10": {"on_each_member's_sign": {"agree": 2, "disagree": 0}, "on_each_pair's_order": {"agree": 1, "disagree": 0}, "mean_difference": 0.31, "mean_absolute_difference_as_percent_of_the_mean_size": 33.2, "mean_absolute_difference_in_changes_between_members_as_percent_of_their_mean_size": 0.0}, "ωB97M-V against r²SCAN+rVV10": {"on_each_member's_sign": {"agree": 2, "disagree": 0}, "on_each_pair's_order": {"agree": 1, "disagree": 0}, "mean_difference": 0.02, "mean_absolute_difference_as_percent_of_the_mean_size": 4.3, "mean_absolute_difference_in_changes_between_members_as_percent_of_their_mean_size": 7.8}, "RPBE against r²SCAN+rVV10": {"on_each_member's_sign": {"agree": 1, "disagree": 1}, "on_each_pair's_order": {"agree": 1, "disagree": 0}, "mean_difference": 1.36, "mean_absolute_difference_as_percent_of_the_mean_size": 146.0, "mean_absolute_difference_in_changes_between_members_as_percent_of_their_mean_size": 16.5}}}, {"quantity": "the energy of the whole removal from this site by that reagent, in eV", "methods_and_checks": ["A model of a step in thermal atomic layer etching. Materials and reagents are varied systematically, so this pair needn't be a known or workable etch. Each value is the energy of its equation's right side less the left, so a large positive one is a very unfavourable step. What isn't in square brackets is a gas. Each gas is the one written molecule, though some would condense or form dimers, as those of Al and Ga do strongly. Plane-wave PAW DFT, with no zero-point terms. Learned potentials proposed the structures, r²SCAN+rVV10 converged them, and any other method is a single point on those. RPBE has no dispersion term, so can put a state that dispersion binds, as it does a large adsorbed molecule, far too high. This sort missed our check against the temperatures at which chlorosilanes and TiCl₄ begin to etch fluoride powders, which tests only an order. Over 17 cases, the energy of an atom's whole removal from one flat face in r²SCAN+rVV10 put 28 of 38 like pairs (74%) in the measured order, where the mark was 75% and chance gives 50%. Those cases rest on seven slabs, and no other ligand or sort of surface was tested. With two or more ligands on the atom, one search alone can miss a far lower form. "], "members": [{"member": "1", "note": "[surface] + Sn(acac)₂ → [vacancy] + ZnF(acac) + SnF(acac). Around the vacancy, 1 of the surface's own O has changed site. That state's energy includes this, on which the methods can differ much. The whole face can rebuild to a lower form.", "r²SCAN+rVV10": 1.99, "HSE06-D3(BJ)": 1.81, "rev-vdW-DF2": 1.57, "RPBE": 0.57, "ωB97M-V": 1.94}, {"member": "2", "note": "[surface] + 2 Sn(acac)₂ → [vacancy] + Zn(acac)₂ + 2 SnF(acac). Around the vacancy, 1 of the surface's own O has changed site. That state's energy includes this, on which the methods can differ much. The whole face can rebuild to a lower form. Its own record lists a doubt.", "r²SCAN+rVV10": 1.2, "HSE06-D3(BJ)": 1.04, "rev-vdW-DF2": 0.9, "RPBE": -0.25, "ωB97M-V": 1.22}], "agreement": {"margin": 0.03, "all methods but RPBE": {"on_each_member's_sign": {"agree": 2, "disagree": 0}, "on_each_pair's_order": {"agree": 1, "disagree": 0}}, "all methods": {"on_each_member's_sign": {"agree": 1, "disagree": 1}, "on_each_pair's_order": {"agree": 1, "disagree": 0}}, "HSE06-D3(BJ) against r²SCAN+rVV10": {"on_each_member's_sign": {"agree": 2, "disagree": 0}, "on_each_pair's_order": {"agree": 1, "disagree": 0}, "mean_difference": -0.17, "mean_absolute_difference_as_percent_of_the_mean_size": 10.7, "mean_absolute_difference_in_changes_between_members_as_percent_of_their_mean_size": 2.5}, "rev-vdW-DF2 against r²SCAN+rVV10": {"on_each_member's_sign": {"agree": 2, "disagree": 0}, "on_each_pair's_order": {"agree": 1, "disagree": 0}, "mean_difference": -0.36, "mean_absolute_difference_as_percent_of_the_mean_size": 22.6, "mean_absolute_difference_in_changes_between_members_as_percent_of_their_mean_size": 15.2}, "ωB97M-V against r²SCAN+rVV10": {"on_each_member's_sign": {"agree": 2, "disagree": 0}, "on_each_pair's_order": {"agree": 1, "disagree": 0}, "mean_difference": -0.015, "mean_absolute_difference_as_percent_of_the_mean_size": 2.2, "mean_absolute_difference_in_changes_between_members_as_percent_of_their_mean_size": 8.9}, "RPBE against r²SCAN+rVV10": {"on_each_member's_sign": {"agree": 1, "disagree": 1}, "on_each_pair's_order": {"agree": 1, "disagree": 0}, "mean_difference": -1.44, "mean_absolute_difference_as_percent_of_the_mean_size": 90.0, "mean_absolute_difference_in_changes_between_members_as_percent_of_their_mean_size": 3.8}}}]}